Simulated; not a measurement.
{"property": "adsorption energy", "adsorbate": "InMe3", "adsorbate_name": "trimethylindium", "adsorbate_formula": "C3H9In", "surface": "amorphous SiO₂ with 4.1 OH per nm²", "series": ["Adsorption of the compounds MMe3 on amorphous SiO₂ with 4.1 OH per nm², changing the central atom M", "Adsorption of InMe3 on hydroxylated amorphous oxides, changing the oxide", "Adsorption of InMe3 on hydroxylated SiO₂, changing its form and face", "Adsorption of InMe3 on the metals, nitrides and oxides that meet in selective deposition, changing the surface", "Adsorption of InMe3 on amorphous SiO₂, changing how the surface is ended"], "definition": "The energy of the slab with one adsorbate, less those of the relaxed clean slab and the free adsorbate, so that a negative one means binding. It has no zero-point, thermal or spin–orbit term.", "method": "Plane-wave PAW DFT, with a dipole correction and Gaussian smearing of 0.01 eV, extrapolated to none. r²SCAN+rVV10 relaxed the slabs at a cutoff of 570 eV with the Γ point. rev-vdW-DF2, RPBE-D3, HSE06-D3 and ωB97M-V are self-consistent single points on those structures, at 510 eV (570 for ωB97M-V). D3 is the dftd3 library's, with zero damping for RPBE and Becke–Johnson damping for HSE06. The free adsorbate is in a box, at Γ, relaxed from a conformer that the learned potential OrbMol chose. The DFT code's cutoffs are the middle of a smooth edge, and its single points have its search for lower electronic states. The slab's runs have no spin, and that with the adsorbate was tested for a magnetic state.", "slab": "The slab was cut from a glass that the learned potential PET-MAD-S 1.6 quenched from the melt, and that r²SCAN+rVV10 relaxed to zero stress. Its lower part is held, and the cut bonds there are capped with H or OH. That potential chose which silanols to condense, and annealed the top, and r²SCAN+rVV10 then chose among several forms. Its cell has 60 O, 29 Si and 12 H, and one adsorbate on one side, which is 0.69 per nm².", "search": "The learned potential PET-MAD with D3 and another learned potential proposed poses from 240 starts and 48 further moves. DFT took a few steps in 10 trials, and went on to relax 4. The search was for the whole molecule, and didn't look for its reactions, whose products may lie much lower. Starts were put in contact, so a barrier may lie between the gas and a structure here.", "known_errors": "Against 14 measured energies of small molecules on hydroxylated silica, r²SCAN+rVV10 failed our check. It missed them by 0.51 eV on average (95% of their mean), mostly binding too strongly, and changes between like cases by 0.30 eV (326%). The other methods' errors in the energies were 83% in rev-vdW-DF2, 78% in RPBE-D3, 101% in HSE06-D3 and 93% in ωB97M-V. All but one of those cases set a powder against the best site of a small patch of glass, which has deep hollows and strained Si. They leave out additions across a Si–O bond, by a rule made after the first results. On quartz, the one crystal, r²SCAN+rVV10's error was 5%. None of those adsorbates had In. In 76 adsorptions of molecules on silicon and, less often, its oxide and nitride, mostly weak ones, the mean differences from our values corrected to CCSD(T) were 8% (0.05 eV) for r²SCAN+rVV10, 10% for rev-vdW-DF2, 12% for ωB97M-V, 15% for RPBE-D3 and 17% for HSE06-D3. In 70 random cases, two searches that were at least as thorough as this one differed by over 0.05 eV in five (by up to 1.2 eV, or about 50%), and in a sixth only one of them found a minimum with the molecule whole. So a lower structure is missed in a few per cent or more. In 25 cases, 1.3 to 2 times the area moved the energy by 0.02 eV on average (1%), and 0.19 at most. In 27 cases on nine crystalline faces, a slab half as thick again moved it by 0.01 eV on average (1%) and 0.08 at most, but on rutile TiO₂(110) the thickness moved it by up to 0.3 eV (12%). ", "notes": ["This is one patch of 1.5 nm² of one glass, whose sites differ from each other and from other patches'. It has strained small rings, and hollows about 5 Å deep.", "The energies here count from a higher, metastable form."], "adsorption_energy_eV": {"r²SCAN+rVV10": -0.85, "rev-vdW-DF2": -0.62, "RPBE-D3": -0.58, "HSE06-D3": -0.8, "ωB97M-V": -0.85}, "agreement": "The 5 functionals agree on the sign. They span 0.27 eV, or 32% of r²SCAN+rVV10's value.", "log10_of_the_desorption_rate_per_s": {"about": "Only an estimate, which takes the binding energy for the barrier. Its prefactor of 1e16 per second is assumed, and could be off by two or three powers of ten. Each 0.1 eV of error in the energy is about another, and r²SCAN+rVV10 mostly binds too strongly, so the true rate is probably higher, and may lie outside the range. A reaction may come first.", "150 °C": {"r²SCAN+rVV10": 6, "range_over_the_functionals": [6, 9]}, "300 °C": {"r²SCAN+rVV10": 9, "range_over_the_functionals": [9, 11]}}, "in_r²SCAN+rVV10": {"geometry": {"about": "A bond here is a distance within 0.4 Å of the sum of two covalent radii, or 0.3 Å with H.", "binding": "Its In is bonded to 1 O of the surface.", "bonds_to_the_surface": {"adsorbate In (which had bonds to 3 C) to surface O (which had bonds to 1 H and 1 Si)": {"ang": [2.48], "bond_index_ICOBI": [0.21]}}, "height_of_its_lowest_C_over_the_outermost_O_ang": 1.0, "its_most_changed_bonds_free_and_adsorbed_ang": {"In–C": [[2.169, 2.185], [2.169, 2.184], [2.169, 2.162]]}, "angles_free_and_adsorbed_deg": {"at its bonded In": [[119.3, 120.0, 120.7], [114.9, 120.8, 121.9]]}, "largest_move_in_the_slab_but_for_H_ang": {"O": 1.95}, "shortest_distance_to_its_periodic_images_ang": 7.08}, "parts_of_the_energy_eV": {"straining_the_slab": 0.18, "straining_the_adsorbate": 0.09, "joining_the_two_in_those_shapes": -1.12}, "rVV10's_term_within_the_whole_eV": -0.33, "bader_charges_e": {"net_on_the_adsorbate's_atoms": 0.04, "at_its_closest_bonds_before_and_after": {"adsorbate In (which had bonds to 3 C)": [1.23, 1.31], "surface O (which had bonds to 1 H and 1 Si)": [-1.45, -1.46]}}, "dipole_of_the_free_adsorbate_debye": 0.01, "shift_of_the_vacuum_level_on_adsorption_eV": -0.2, "other_relaxed_structures": [{"binding": "Its In is near enough to the surface's O for a long or partial bond.", "closest_bonds": ["adsorbate In (which had bonds to 3 C) to surface O (which had bonds to 2 Si), 2.74 Å"], "energy_from_the_same_zero_eV": -0.82}], "structure": {"about": "In Å, from the slab's nearest atom, with z along the outward normal.", "cell_ang": [[12.048, 0.0, 0.0], [-0.184, 12.041, 0.0], [0.0, 0.0, 32.0]], "adsorbate": ["In 0.27 3.94 1.26", "C -1.23 5.36 1.90", "H -0.93 6.39 1.69", "H -1.36 5.26 2.98", "H -2.19 5.17 1.43", "C -0.17 1.81 1.06", "H -0.83 1.42 1.83", "H 0.78 1.28 1.08", "H -0.67 1.72 0.09", "C 2.39 4.44 1.35", "H 2.87 4.21 0.40", "H 2.50 5.49 1.60", "H 2.89 3.84 2.12"], "nearest_atoms_of_the_slab": ["H 0.00 0.00 0.00", "H 3.81 6.14 0.37", "O -0.02 4.18 -1.19", "O 0.25 -0.78 -0.53", "O -2.61 4.48 -1.17", "O 3.91 6.75 -0.37", "O 3.17 4.98 -2.23", "O -0.04 8.61 0.06", "O -1.16 6.62 -1.21", "O 2.52 0.50 -1.20", "H 0.78 4.14 -1.72", "Si 2.94 6.51 -1.64", "Si -1.25 5.12 -1.74", "O 1.38 6.79 -1.30", "Si 0.04 7.72 -1.26", "Si 1.44 -0.67 -1.62", "O 4.96 1.55 -0.70", "O -0.75 1.68 -3.58", "H -0.08 9.58 -0.02"]}}, "orbital_levels_from_the_vacuum_eV": {"about": "A thin slab's edges differ from a thick crystal's, and may be those of either face. An empty level within 1.2 eV of the vacuum is left out.", "r²SCAN+rVV10": {"clean_slab_over_the_whole_zone": {"highest_filled": -8.15, "lowest_empty": -1.94}, "free_adsorbate": {"highest_filled": -6.04, "lowest_empty": -1.29}, "with_the_adsorbate_on_the_mesh": {"highest_filled": -6.02, "lowest_empty": -1.75, "shares_of_those_on_the_adsorbate": [0.97, 0.05]}}, "HSE06": {"clean_slab_over_the_whole_zone": {"highest_filled": -9.09, "lowest_empty": -1.75}, "free_adsorbate": {"highest_filled": -6.61, "lowest_empty": -1.21}, "with_the_adsorbate_on_the_mesh": {"highest_filled": -6.55, "lowest_empty": -1.56, "shares_of_those_on_the_adsorbate": [0.97, 0.07]}}}, "runs_below": "They are those on the slab with its adsorbate, and any that ran out of memory. The references' had like inputs, and are left out with their warnings. The first steps were stopped after six on purpose, which the DFT code can call a failure.", "run_times": ["relaxations with a learned potential, and not DFT (114 atoms): 39 s on one shared H100.", "search for poses with the learned potential PET-MAD-S 1.6.0 and D3 (114 atoms): 1,038 s on 16 vCPUs (Intel Xeon).", "r²SCAN+rVV10 first steps from several poses in the DFT code, 3 runs (114 atoms): 164 to 465 s each on 8 vCPUs (AMD EPYC).", "r²SCAN+rVV10 relaxation, 4 runs (114 atoms): 37 to 480 s each on 8 vCPUs (AMD EPYC, Intel Xeon).", "r²SCAN+rVV10 single point, 3 runs (114 atoms): 107 to 428 s each on 8 vCPUs (AMD EPYC, Intel Xeon).", "rev-vdW-DF2 and RPBE single points (114 atoms): 55 s on 8 vCPUs (Intel Xeon).", "HSE06 single point (114 atoms): 14 s on one H200.", "ωB97M-V single point (114 atoms): 22 s on one H200."]}